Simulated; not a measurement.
{"material": "amorphous SiO₂/largely crystalline HfO₂ with an oxide layer of 75% Ta and 25% V", "family": "dipole layers between amorphous silica and largely crystalline hafnia", "design": {"dopant": "Ta", "codopant": "V", "share": 25}, "added_cations_1e14_per_cm2": {"Ta": 5.44, "V": 1.81}, "method": "Learned potentials made this structure. NEP89 quenched the two films, and PET-MAD relaxed them, and then, with every mass set to 25 u, melted the middle of the stack at 5000 K, held it at 3200 K for 4.5 ps, cooled it to 1400 K in 9 ps and then to 100 K, and relaxed it. r²SCAN at 500 eV (PAW, Γ point, dipole correction) then relaxed it for up to 12 steps, towards 0.12 eV/Å. Atoms tagged 0 stayed where the potentials put them, and those tagged 2 moved as one body. The undoped stacks' and crystalline oxides' values were calculated beforehand in the DFT code, with the same PAW files. A threshold shift is the vacuum step of a blank, which is the same stack with a layer of HfO₂, less this stack's.", "check_against_measurements": "This method missed its check: for six elements, differences between mean shifts were 0.32 V off, where 0.25 was allowed and predicting no change gives 0.44. That supports a large change's direction, and not its size. The other quantities are unchecked. No measured shift was compared for V.", "limits": "There is no silicon channel, gate metal or fixed charge, and the layer was put at the interface by hand. The potentials have no explicit long-range electrostatics. PET-MAD's energies favour large dipoles more than r²SCAN's do, so it probably exaggerates differences between layers. The slab's free faces can set its gap. The melt's height is fixed by an assumed volume for each oxide, which the added thickness mostly repeats.", "note": "This is one small glass. Its step scatters from glass to glass by 0.6 to 1.2 V, depending on the layer, so only the mean of many is a prediction. A state's shares are as the DFT code divides it among the atoms, and another division would give other shares.", "zero_of_the_shifts": "The blank only adds HfO₂ to HfO₂, which should shift nothing, yet its vacuum step lies 0.26 ± 0.05 V from that of the stack with no layer, for an unknown cause. So the zero of these shifts is unsure by about that much, and those from the blank were mostly more negative than the measured ones. This layer's mean shift is negative from the blank and positive from the stack with no layer, so the calculation doesn't show which way it moves a threshold.", "threshold_shift_of_all_cells_V": {"mean": -0.199, "standard_error": 0.051, "cells": 126, "mean_from_the_stack_with_no_layer": 0.058}, "r2SCAN": {"vacuum_step_hafnia_less_silica_eV": -0.738, "slab_gap_eV": 2.354, "highest_filled_state_shares": {"O": 0.95, "Si": 0.0, "Hf": 0.05, "Ta": 0.0, "V": 0.0}, "lowest_empty_state_shares": {"O": 0.28, "Si": 0.0, "Hf": 0.02, "Ta": 0.04, "V": 0.66}, "threshold_shift_V": -0.036, "largest_force_left_eV_per_angstrom": 0.106, "dopants": {"Ta": {"effective_coordination_number": 5.16, "oxygen_bond_angstrom": 1.954, "share_of_its_oxygens_on_Si": 0.14, "share_of_its_oxygens_on_Hf": 0.79}, "V": {"effective_coordination_number": 3.94, "oxygen_bond_angstrom": 1.718, "share_of_its_oxygens_on_Si": 0.25, "share_of_its_oxygens_on_Hf": 0.62}}, "Si_O_Si_bridges": 44, "oxygens_on_one_Si": 8, "O_O_bonds": 0}, "structure_from_the_learned_potentials": {"cell_angstrom": [10.5, 10.5, 30.0], "elements": "O O O O O O Si O O O O Si O Si O O O O O O Si Si O O O Si O O Si Si O O Si O O O Si Si O O O Si O Si O Si O O O O O Si Si Si O O Si Si O Si O Si O Si O O O Si O O O Si O O O Hf O O O Hf Hf Hf O O O Hf Hf O O O O O O O O O O O Hf O O Hf O Hf O Hf O O Hf Hf O O Hf O O Hf Hf Hf O O O O O Hf Hf Hf O O O O O O Hf O O O Hf Hf O O Hf Hf O O O O Ta O Ta O O O O O O V O Ta O O Ta O O V Ta O O O O O O Ta", "tags": "1000110101101101010001000110101111010011010010111001100011011011001000101211222212112122121222211111122121122121211221122221211112122112111222121111111111111111111111111111", "positions_angstrom": [[10.353, 5.272, 12.504], [0.661, 9.747, 8.323], [6.392, 0.08, 6.058], [7.056, 6.276, 7.948], [8.986, 1.035, 11.825], [6.562, 4.42, 9.779], [3.548, 4.322, 8.569], [0.655, 0.48, 13.16], [1.014, 5.761, 5.7], [2.313, 9.005, 10.773], [8.718, 4.312, 16.986], [2.032, 4.522, 5.999], [3.739, 7.006, 11.818], [6.398, 9.505, 10.094], [0.21, 8.219, 6.205], [8.595, 2.164, 9.616], [8.786, 9.761, 7.047], [3.561, 5.45, 9.713], [6.623, 9.384, 8.472], [3.448, 2.837, 9.217], [7.683, 5.137, 8.878], [3.68, 8.636, 11.636], [4.848, 4.446, 7.6], [6.923, 8.059, 6.122], [3.56, 4.6, 5.347], [10.318, 6.026, 9.641], [4.88, 4.53, 11.767], [0.083, 6.417, 8.111], [1.66, 10.048, 9.656], [8.781, 2.547, 8.072], [7.505, 8.737, 11.019], [2.341, 4.726, 11.971], [0.675, 0.582, 14.771], [3.769, 9.289, 13.192], [0.452, 0.403, 5.944], [0.518, 2.769, 11.932], [10.4, 6.648, 6.501], [6.131, 1.59, 6.625], [0.543, 4.62, 10.041], [7.762, 9.754, 13.635], [1.228, 3.154, 5.55], [0.818, 4.298, 11.619], [7.602, 1.926, 7.184], [0.953, 1.858, 6.511], [0.317, 7.124, 10.75], [5.069, 4.354, 5.993], [8.726, 5.866, 9.877], [4.946, 9.075, 10.689], [6.896, 2.676, 11.691], [2.431, 1.623, 7.12], [10.278, 2.245, 7.565], [0.1, 1.213, 11.841], [7.786, 1.589, 10.895], [3.51, 1.493, 8.312], [5.62, 2.829, 5.673], [5.017, 1.381, 7.778], [7.774, 8.519, 12.609], [6.391, 4.161, 11.364], [8.871, 6.285, 6.015], [3.628, 5.466, 11.335], [0.757, 0.572, 10.518], [7.275, 6.494, 6.356], [9.181, 7.724, 12.74], [10.488, 6.894, 12.343], [2.263, 4.556, 7.611], [8.531, 4.134, 7.94], [6.662, 0.56, 10.413], [10.399, 9.663, 6.877], [6.222, 5.468, 5.601], [3.064, 0.186, 9.122], [1.176, 7.313, 13.38], [7.186, 9.444, 6.937], [8.728, 1.591, 18.856], [3.985, 10.219, 24.641], [5.777, 1.63, 18.728], [7.364, 10.424, 19.301], [9.221, 2.572, 22.639], [7.481, 7.779, 24.596], [7.487, 10.222, 24.644], [5.732, 3.82, 24.223], [5.904, 7.826, 20.503], [7.484, 1.161, 23.118], [5.391, 9.728, 19.886], [7.332, 3.892, 20.418], [3.982, 2.526, 24.591], [8.215, 9.911, 15.552], [3.987, 6.406, 23.118], [9.234, 0.042, 22.83], [1.815, 6.453, 18.455], [3.981, 4.969, 24.649], [6.831, 10.197, 17.279], [2.227, 2.566, 22.638], [0.487, 4.966, 24.653], [9.229, 7.82, 22.638], [5.736, 0.043, 22.826], [7.556, 6.699, 20.992], [4.153, 3.95, 20.5], [7.894, 8.101, 16.224], [9.501, 2.544, 17.126], [0.085, 9.067, 20.877], [1.83, 4.64, 20.182], [5.736, 9.071, 24.216], [5.73, 2.569, 22.635], [8.67, 6.259, 16.69], [7.482, 4.971, 24.653], [8.919, 2.76, 20.526], [4.329, 4.765, 17.982], [0.477, 2.524, 24.594], [9.231, 3.821, 24.228], [3.898, 0.276, 19.087], [5.736, 5.29, 22.834], [4.27, 6.677, 20.97], [7.484, 6.409, 23.123], [2.241, 9.816, 19.264], [9.19, 9.481, 18.925], [2.238, 9.068, 24.216], [0.488, 6.403, 23.121], [5.754, 2.767, 20.509], [0.077, 6.593, 16.087], [2.243, 7.815, 22.631], [7.476, 2.528, 24.596], [3.991, 7.777, 24.589], [9.235, 5.294, 22.841], [0.415, 10.495, 19.458], [3.984, 1.157, 23.116], [3.479, 5.738, 19.393], [7.065, 8.095, 18.732], [7.372, 1.327, 20.97], [0.531, 1.59, 20.804], [0.492, 7.774, 24.588], [2.952, 5.747, 15.396], [2.236, 5.288, 22.831], [9.235, 9.072, 24.221], [8.008, 1.458, 16.105], [0.54, 1.037, 17.702], [0.485, 10.215, 24.647], [4.579, 4.594, 16.085], [2.414, 2.792, 20.562], [9.373, 6.748, 18.672], [2.232, 0.04, 22.827], [0.483, 1.156, 23.121], [2.233, 3.82, 24.224], [4.126, 0.382, 17.049], [5.737, 7.818, 22.631], [6.015, 3.179, 16.345], [7.383, 5.098, 12.233], [3.926, 9.797, 15.109], [10.178, 9.966, 15.374], [1.647, 7.002, 15.201], [7.644, 9.186, 20.93], [0.04, 6.453, 20.898], [3.403, 2.995, 15.887], [5.392, 0.586, 14.958], [2.463, 8.562, 15.717], [9.994, 3.892, 19.318], [5.998, 7.749, 17.357], [5.568, 5.256, 14.379], [5.942, 1.375, 16.639], [0.974, 3.648, 17.215], [0.309, 2.05, 15.407], [1.987, 2.2, 16.823], [4.726, 7.401, 18.525], [8.233, 5.805, 14.711], [6.933, 5.91, 13.701], [9.111, 8.013, 20.425], [6.58, 7.541, 13.176], [5.062, 8.522, 15.949], [2.746, 2.073, 18.678], [2.26, 0.553, 15.257], [3.955, 1.385, 20.919], [6.37, 6.178, 16.878], [0.343, 5.607, 19.264]]}, "structure_after_r2SCAN": {"cell_angstrom": [10.5, 10.5, 30.0], "elements": "O O O O O O Si O O O O Si O Si O O O O O O Si Si O O O Si O O Si Si O O Si O O O Si Si O O O Si O Si O Si O O O O O Si Si Si O O Si Si O Si O Si O Si O O O Si O O O Si O O O Hf O O O Hf Hf Hf O O O Hf Hf O O O O O O O O O O O Hf O O Hf O Hf O Hf O O Hf Hf O O Hf O O Hf Hf Hf O O O O O Hf Hf Hf O O O O O O Hf O O O Hf Hf O O Hf Hf O O O O Ta O Ta O O O O O O V O Ta O O Ta O O V Ta O O O O O O Ta", "tags": "1000110101101101010001000110101111010011010010111001100011011011001000101211222212112122121222211111122121122121211221122221211112122112111222121111111111111111111111111111", "positions_angstrom": [[10.315, 5.22, 12.484], [0.661, 9.747, 8.323], [6.392, 0.08, 6.058], [7.056, 6.276, 7.948], [8.968, 0.986, 11.776], [6.542, 4.363, 9.703], [3.548, 4.322, 8.569], [0.628, 0.336, 13.038], [1.014, 5.761, 5.7], [2.293, 8.938, 10.689], [8.645, 4.223, 16.789], [2.032, 4.522, 5.999], [3.726, 6.946, 11.787], [6.379, 9.485, 10.075], [0.21, 8.219, 6.205], [8.571, 2.138, 9.604], [8.786, 9.761, 7.047], [3.521, 5.464, 9.687], [6.623, 9.384, 8.472], [3.448, 2.837, 9.217], [7.683, 5.137, 8.878], [3.651, 8.566, 11.554], [4.848, 4.446, 7.6], [6.923, 8.059, 6.122], [3.56, 4.6, 5.347], [10.31, 5.993, 9.631], [4.81, 4.412, 11.665], [0.083, 6.417, 8.111], [1.664, 10.031, 9.626], [8.781, 2.547, 8.072], [7.528, 8.71, 10.93], [2.299, 4.675, 11.936], [0.627, 0.449, 14.642], [3.692, 9.237, 13.075], [0.452, 0.403, 5.944], [0.481, 2.718, 11.935], [10.4, 6.648, 6.501], [6.131, 1.59, 6.625], [0.496, 4.563, 10.02], [7.78, 9.752, 13.503], [1.228, 3.154, 5.55], [0.777, 4.244, 11.601], [7.602, 1.926, 7.184], [0.953, 1.858, 6.511], [0.334, 7.07, 10.742], [5.069, 4.354, 5.993], [8.717, 5.864, 9.875], [4.934, 9.004, 10.632], [6.902, 2.669, 11.676], [2.431, 1.623, 7.12], [10.278, 2.245, 7.565], [0.078, 1.166, 11.78], [7.759, 1.558, 10.878], [3.51, 1.493, 8.312], [5.62, 2.829, 5.673], [5.017, 1.381, 7.778], [7.776, 8.491, 12.517], [6.335, 4.111, 11.281], [8.871, 6.285, 6.015], [3.586, 5.413, 11.306], [0.766, 0.58, 10.456], [7.275, 6.494, 6.356], [9.159, 7.669, 12.687], [10.477, 6.84, 12.327], [2.263, 4.556, 7.611], [8.531, 4.134, 7.94], [6.61, 0.538, 10.43], [10.399, 9.663, 6.877], [6.222, 5.468, 5.601], [3.064, 0.186, 9.122], [1.163, 7.266, 13.355], [7.186, 9.444, 6.937], [8.611, 1.462, 18.596], [3.898, 10.058, 24.355], [5.693, 1.519, 18.469], [7.291, 10.296, 19.049], [9.135, 2.411, 22.353], [7.395, 7.618, 24.309], [7.4, 10.061, 24.358], [5.646, 3.659, 23.937], [5.83, 7.673, 20.236], [7.397, 1.0, 22.832], [5.319, 9.564, 19.588], [7.248, 3.75, 20.134], [3.896, 2.365, 24.304], [8.208, 9.8, 15.421], [3.901, 6.245, 22.831], [9.148, -0.119, 22.544], [1.742, 6.29, 18.136], [3.895, 4.808, 24.363], [6.798, 10.106, 17.045], [2.141, 2.405, 22.352], [0.401, 4.805, 24.367], [9.143, 7.659, 22.352], [5.65, -0.118, 22.54], [7.479, 6.55, 20.702], [4.047, 3.812, 20.266], [7.79, 7.977, 15.974], [9.424, 2.454, 16.927], [0.03, 8.908, 20.617], [1.74, 4.484, 19.881], [5.65, 8.91, 23.93], [5.644, 2.408, 22.349], [8.569, 6.156, 16.482], [7.396, 4.81, 24.367], [8.821, 2.615, 20.261], [4.293, 4.589, 17.756], [0.391, 2.363, 24.308], [9.145, 3.66, 23.942], [3.839, 0.142, 18.826], [5.649, 5.129, 22.547], [4.19, 6.532, 20.682], [7.398, 6.248, 22.837], [2.181, 9.678, 18.957], [9.118, 9.343, 18.652], [2.151, 8.907, 23.93], [0.402, 6.242, 22.835], [5.66, 2.65, 20.242], [-0.031, 6.49, 15.943], [2.157, 7.654, 22.345], [7.39, 2.367, 24.31], [3.905, 7.616, 24.303], [9.149, 5.133, 22.555], [0.358, 10.325, 19.197], [3.897, 0.996, 22.83], [3.395, 5.58, 19.127], [6.973, 7.918, 18.439], [7.279, 1.187, 20.699], [0.454, 1.42, 20.53], [0.406, 7.613, 24.302], [2.883, 5.629, 15.261], [2.149, 5.127, 22.545], [9.148, 8.912, 23.935], [7.96, 1.362, 15.889], [0.462, 0.994, 17.516], [0.399, 10.054, 24.36], [4.53, 4.459, 15.856], [2.319, 2.646, 20.3], [9.303, 6.629, 18.442], [2.146, -0.121, 22.541], [0.397, 0.995, 22.834], [2.147, 3.659, 23.937], [4.116, 0.233, 16.814], [5.65, 7.658, 22.345], [5.992, 3.083, 16.047], [7.287, 5.154, 12.063], [3.87, 9.713, 14.974], [10.174, 9.811, 15.264], [1.602, 6.915, 15.176], [7.57, 9.029, 20.65], [-0.02, 6.274, 20.604], [3.344, 2.87, 15.645], [5.335, 0.498, 14.724], [2.441, 8.478, 15.663], [9.915, 3.709, 19.036], [5.891, 7.577, 17.104], [5.451, 5.243, 14.155], [5.913, 1.283, 16.381], [0.904, 3.609, 16.965], [0.222, 1.934, 15.211], [1.906, 2.144, 16.599], [4.604, 7.238, 18.227], [8.163, 5.677, 14.519], [6.844, 5.909, 13.553], [9.051, 7.858, 20.164], [6.545, 7.564, 13.08], [5.035, 8.405, 15.712], [2.7, 1.959, 18.411], [2.198, 0.459, 15.131], [3.872, 1.24, 20.639], [6.264, 6.009, 16.612], [0.269, 5.438, 18.951]]}, "run_times": ["melt and quench of 2 cells with the learned potential PET-MAD, 64 runs (172 atoms): 2,149 to 5,078 s each on 4 vCPUs (AMD EPYC, Intel Xeon).", "r²SCAN relaxation, 128 runs (172 atoms): 144 to 738 s each on 16 vCPUs (AMD EPYC, Intel Xeon).", "HSE06 single point, 4 runs (172 atoms): 580 to 1,245 s each on 16 vCPUs (AMD EPYC, Intel Xeon)."]}